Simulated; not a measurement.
{"formula": "Ba3Pd4Sb4", "space_group": "C2/m", "property": "Bader charges", "method": {"name": "r²SCAN+rVV10, with Bader's analysis of the density", "program": "our DFT code", "known_error": "In our tests on over 100 crystals, our DFT code's and VASP's mean charges of an element differed by 0.01 e in the median, and by about 0.3 e at most, in perchlorates, where our DFT code's match a calculation with all the electrons."}, "notes": ["Sites are numbered by element in the order of the structure's list, and are given only where an element's atoms differ by 0.05 e or more.", "A Bader charge is not an oxidation state: in a salt it's usually smaller, and in an alloy it also counts how the atoms share the space.", "Our own script averages the atoms' charges, and gives any maximum of the density on a bond between two like atoms of a non-metal or metalloid to those atoms.", "Electrons between the atoms, as in an electride, count as an atom's unless the density has a maximum there.", "The values leave out spin–orbit coupling."], "structure": {"cell": {"a": 26.788, "b": 4.687, "c": 4.813, "beta": 99.66}, "sites": [["Ba", "2a", 0, 0, 0], ["Ba", "4i", 0.3489, 0, 0.8584], ["Pd", "4i", 0.1012, 0, 0.5903], ["Pd", "4i", 0.2489, 0, 0.2101], ["Sb", "4i", 0.2017, 0, 0.6744], ["Sb", "4i", 0.445, 0, 0.4485]], "relaxed_in": "r²SCAN+rVV10", "starting_structure": "a calculated one from the Alexandria database"}, "values": {"mean_charges_e": {"Ba": 1.3, "Pd": -0.64, "Sb": -0.34}, "charges_of_unlike_sites_e": {"Pd1": -0.74, "Pd2": -0.54, "Sb1": -0.06, "Sb2": -0.61}, "mean_basin_volumes_Å3": {"Ba": 27.0, "Pd": 24.4, "Sb": 29.9}}, "ground_state": {"method": "r²SCAN+rVV10", "program": "our DFT code", "energy_above_hull_meV_per_atom": 0, "magnetic_order": "none"}, "run_times": {"this_property": ["Our DFT code, r²SCAN+rVV10 single point with Bader charges (11 atoms, 288 k-points): 22 s on 16 vCPUs (AMD EPYC)."]}}